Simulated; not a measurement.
{"step": "CHCHCCHCHC* → CHCCHCHC* + CH*", "face": "Pt(111)", "about": "Part of a network of reactions for the thermal atomic layer deposition of Pt on itself. The slab was cut from the crystal at rev-vdW-DF2's lattice (a = 3.954 Å), and is 6.8 Å thick, with its lowest 50% of atoms held. In rev-vdW-DF2's tests of this slab with Cl, CO and an adatom, a finer k-mesh than the energies' moved an energy of adsorption by up to 0.02 eV (1.5%), a wider cell (where the site was the same) by 0.03 eV (1.7%), and more held layers by 0.04 eV (2.7%), where the percentages are of those energies' mean size.", "method": "Plane-wave PAW DFT in our DFT code. rev-vdW-DF2 made the structures and vibrations, from starts that learned potentials proposed, and r²SCAN+rVV10, optB88-vdW and RPBE are single points on those structures. optB88-vdW is close kin to rev-vdW-DF2, so their agreement shows little, and RPBE has no dispersion, so it binds large fragments too weakly. A star marks what is adsorbed. Each fragment is alone in its cell on a clean face, where a film that grows is crowded and rough. Energies are electronic, with no zero-point energy unless they say so. The slab is Pt76, with its lowest 38 atoms held, in a cell of 1.29 nm² by 25 Å, with a dipole correction. Its k-mesh is 2×2 shifted for structures and 3×3 shifted for energies, which are extrapolated from a Gaussian smearing of 0.2 eV. Each energy had a search for lower electronic states. rev-vdW-DF2's also tested for a magnet, and the other methods have spin only where it found one. Wavenumbers are with the slab held still, so by the reduced mass the stretch of a bond to one of its atoms is too low, by up to about half where that atom is much the lighter. Reactants and products are each at their lowest found, and apart, from runs that aren't among those timed here. Atoms count as bonded within 1.22 times the sum of their covalent radii plus 0.1 Å, and hollows of different stacking aren't told apart.", "search": "The learned potential PET-MAD began 18 scans and 40 guesses with the bonds half made, and refined the lowest, which it also tried at 24 other places. Another learned potential climbed from 32 copies of the lowest tops. DFT tried 2 of the lowest paths, and a lower one may exist. Moves between sites and conformers are taken to be faster than the step. One calculator jumped between all these structures, which is the likely cause of any warning on its trajectory's energy.", "known_errors": ["Against 15 barriers of small molecules on Ru, Rh, Ir and NiAl, derived from measurements (three are those of functionals that match molecular beams, one of them RPBE), the mean absolute error was 0.41 eV (46% of the mean size) in rev-vdW-DF2, 0.50 (55%) in r²SCAN+rVV10, 0.35 (39%) in optB88-vdW and 0.16 (18%) in RPBE. On average rev-vdW-DF2 put the 7 from the gas 0.56 eV (77%) too low, the 5 splittings on the surface 0.29 eV (31%) too low and the 3 recombinations 0.28 eV (22%) too high. In rev-vdW-DF2, 29 differences between them of over 0.2 eV (0.87 on average) were 58% off, and 86% had the right sign. So rev-vdW-DF2 missed our pass mark (0.2 eV and 25%, with differences under 50% off and 85% right in sign). RPBE met it. Trends between faces are barely tested. No measured case had a halogen, a precursor or a large ligand, or was on Mo or a silicide.", "A random 162 steps were searched again on PET-MAD alone, about three times as hard and from another seed. In rev-vdW-DF2 its top was over 0.1 eV lower (about 14% of a typical barrier) in 24, and that much higher in 11. Only 10 of the lower ones were converged saddles that lead to the products, and those were at most 0.5 eV lower.", "As a test of the program alone, VASP made r²SCAN+rVV10 single points on the same structures for 1099 steps of smaller fragments without spin. Its barriers differed from our DFT code's by a mean 0.004 eV (0.6% of their mean size), and by at most 0.03."], "outcome": "The top is a saddle that was converged on DFT's forces, with a negative curvature along its mode. DFT relaxations from its two sides gave the structures before and after it. Those could stop at 0.05 eV/Å, so either may be a shelf and no true minimum.", "top_above_the_reactants_eV": {"rev-vdW-DF2": 1.01, "r²SCAN+rVV10": 0.95, "optB88-vdW": 1.14, "RPBE": 1.12, "range": "0.19 eV, 18% of their mean size (0.19 eV without RPBE)"}, "reaction_energy_eV": {"rev-vdW-DF2": -0.25, "r²SCAN+rVV10": -0.39, "optB88-vdW": -0.11, "RPBE": -0.15, "range": "0.28 eV, 124% of their mean size (0.28 eV without RPBE)", "signs": "agree"}, "rates": {"about": "By transition-state theory, at kT/h over the highest in free energy of the top and the two sides, with no tunnelling, diffusion or count of equivalent paths. Where two fragments meet, a constant is per site, and is to be multiplied by both coverages. The adsorbate's atoms vibrate harmonically on a rigid slab, with imaginary modes and those under 50 cm⁻¹ raised to that, which understates the entropy of what is loosely bound.", "°C": [200, 300, 400], "forward": {"rev-vdW-DF2_zero_point_change_to_the_top_eV": -0.08, "rev-vdW-DF2_prefactor_over_the_top_at_300_°C_per_s": "4.7e+12", "log10_rate_constant_per_s": {"rev-vdW-DF2": [2.7, 4.5, 5.8], "r²SCAN+rVV10": [3.3, 5.0, 6.2], "optB88-vdW": [1.3, 3.3, 4.7], "RPBE": [1.5, 3.5, 4.9], "range": [2.0, 1.7, 1.5], "range_without_RPBE": [2.0, 1.7, 1.5]}}, "backward": {"rev-vdW-DF2_zero_point_change_to_the_top_eV": -0.01, "rev-vdW-DF2_prefactor_over_the_top_at_300_°C_per_s": "6.7e+12", "log10_rate_constant_per_s": {"rev-vdW-DF2": [-0.5, 1.9, 3.5], "r²SCAN+rVV10": [-1.3, 1.2, 2.9], "optB88-vdW": [-0.4, 1.9, 3.6], "RPBE": [-0.6, 1.8, 3.4], "range": [0.9, 0.7, 0.7], "range_without_RPBE": [0.9, 0.7, 0.7]}}}, "in_rev-vdW-DF2": {"apart": {"CHCHCCHCHC*": "C to 3 Pt; C to 1 Pt; C to 2 Pt", "CH*": "C to 3 Pt", "CHCCHCHC*": "C to 3 Pt; C to 1 Pt; C to 2 Pt"}, "along_the_path": {"before": {"eV_against_the_top_on_the_structures_mesh": -0.84, "parting_C7–C9_Å": 1.49, "bonded": "C to 3 Pt; C to 1 Pt (×2); C to 2 Pt"}, "top": {"eV_against_the_top_on_the_structures_mesh": 0.0, "parting_C7–C9_Å": 1.96, "bonded": "C to 3 Pt (×2); C to 1 Pt (×2)"}, "after": {"eV_against_the_top_on_the_structures_mesh": -0.79, "parting_C7–C9_Å": 2.98, "bonded": "C to 3 Pt (×2); C to 2 Pt (×2)"}}, "at_the_top": {"bonds_to_the_slab_Å": {"C1–Pt(s)": [1.97, 2.02, 2.06], "C6–Pt(s)": [2.03], "C7–Pt(s)": [2.04], "C9–Pt(s)": [1.99, 2.04, 2.15]}, "own_bonds_Å": {"C1–C2": 1.44, "C2–C4": 1.37, "C4–C6": 1.42, "C6–C7": 1.37}, "bader_charge_e": -0.3, "bader_charges_e": {"C1": -0.22, "C2": 0.01, "C4": 0.02, "C6": -0.08, "C7": -0.1, "C9": -0.25}, "work_function_eV": {"clean": 5.95, "with_it": 4.96}, "d_band_centre_of_the_bonded_atoms_when_clean_eV": -2.18, "largest_move_of_a_slab_atom_Å": 0.22, "wavenumbers_cm-1": "428i 120 232 271 340 384 415 437 448 515 539 557 613 710 736 757 798 889 921 1039 1066 1116 1127 1316 1431 1447 2973 3043 3068 3097", "structure_Å": "C1 0.00 0.00 1.22; C2 -0.21 -0.06 2.64; H3 0.20 0.72 3.29; C4 -0.99 -1.10 3.07; H5 -1.28 -1.24 4.12; C6 -1.48 -1.97 2.05; C7 -2.49 -2.89 2.06; H8 -3.13 -3.11 2.92; C9 -1.91 -4.59 1.28; H10 -1.86 -4.99 2.30; Pt(s) -0.75 -1.62 0.19; Pt(s) -1.07 1.29 0.10; Pt(s) 1.62 0.14 0.11; Pt(s) -3.11 -3.22 0.15; Pt(s) -2.67 -6.07 0.09; Pt(s) -0.33 -4.39 0.09"}}, "run_times": ["a search for a fragment's poses with the learned potential PET-MAD (86 atoms): 1,011 s on 16 vCPUs (Intel Xeon).", "a search for a step's saddles with the learned potential PET-MAD (86 atoms): 1,598 s on 16 vCPUs (Intel Xeon).", "rev-vdW-DF2 search for a saddle and its ends in our DFT code, with the learned potential PET-MAD choosing the steps (86 atoms): 738 s on 16 vCPUs (AMD EPYC).", "rev-vdW-DF2 relaxation of a slab in our DFT code (76 atoms): 85 s on 16 vCPUs (Intel Xeon).", "rev-vdW-DF2 single point on a slab in our DFT code, with a search for lower electronic states, 3 runs (76 to 86 atoms): 26 to 1,050 s each on 16 vCPUs (AMD EPYC, Intel Xeon).", "r²SCAN+rVV10 single point on a slab in our DFT code, with a search for lower electronic states, 2 runs (76 to 86 atoms): 201 to 230 s each on 16 vCPUs (AMD EPYC).", "optB88-vdW single point on a slab in our DFT code, with a search for lower electronic states, 2 runs (76 to 86 atoms): 106 to 140 s each on 16 vCPUs (AMD EPYC).", "RPBE single point on a slab in our DFT code, with a search for lower electronic states, 2 runs (76 to 86 atoms): 88 to 196 s each on 16 vCPUs (Intel Xeon).", "searches for saddles and their ends with a learned potential, and not DFT (86 atoms): 7 s on one shared H100.", "rev-vdW-DF2 force constants of an adsorbate by finite differences in our DFT code, 2 runs (86 atoms): 744 to 808 s each on 16 vCPUs (AMD EPYC)."]}